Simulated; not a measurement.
{"formula": "Ho2RhGe2", "space_group": "C2/m", "property": "orbital make-up of the electronic states", "method": {"name": "r²SCAN, with Löwdin's projections of the states", "program": "our DFT code", "known_error": "In our tests on 61 crystals, our DFT code and VASP agreed within 0.05 eV on a centre and 1 point on a share nine times in ten, but another choice of orbitals often changes a share by 10 to 60% of itself, and typically moves a centre by 0.1 eV, or by 0.3 for an early metal's d and 0.7 for a metal's p."}, "notes": ["Our DFT code projects the states on free atoms' orbitals, made orthogonal by Löwdin's method, and our own script averages over energy, so counts and shares are approximate.", "A shell's centre is the mean energy of the middle 80% of its filled states, over all its element's atoms, and its marks are the means around their 10% and 90% points. Its count includes its share of the bonds, so a formally empty shell has one too.", "Energies are from the Fermi level, and states are counted down to −12 eV, or −17 for Ho 5d, Ge 4s and Ge 4p. A shell may have gaps between its marks, so its centre is a mean and needn't be a level. Weight in a distant band can pull a mark far out, and the centre too.", "Densities of states are of both spins, and are converged to about 5%, except beside narrow peaks and in dips. Those at the Fermi level are averaged over about 0.1 eV, so beside a steep edge they take in its tail.", "The rest of the states lies in shells that aren't named, such as most elements' outer s, or in no orbital, as between the atoms. Most metals' empty p shells aren't projected on, so their neighbours' counts and shares take in part of that weight.", "The d shell of Ho is wide enough to take in part of the neighbours' states, so its weight in the filled states and at the Fermi level can be too high.", "The remaining notes are on the crystal's structure and ground state.", "Ho is calculated as trivalent, with its 4f electrons held in the core, so their moment and levels are left out. Its PAW file is pslibrary's, regenerated with an added f projector that was set by agreement with VASP."], "values": {"filled_shells": {"Ho 5d": {"electrons_per_atom": 2.1, "centre_eV": -2.55, "lower_mark_eV": -7.5, "upper_mark_eV": -0.4}, "Rh 4d": {"electrons_per_atom": 8.4, "centre_eV": -2.66, "lower_mark_eV": -4.2, "upper_mark_eV": -1.1}, "Ge 4s": {"electrons_per_atom": 1.3, "centre_eV": -8.99, "lower_mark_eV": -10.4, "upper_mark_eV": -5.2}, "Ge 4p": {"electrons_per_atom": 3.0, "centre_eV": -2.96, "lower_mark_eV": -5.4, "upper_mark_eV": -0.8}}, "states_at_the_fermi_level_per_eV_per_atom": 0.39, "mean_states_per_eV_per_atom_in_ranges_from_the_fermi_level": {"−1.5 to 0 eV": 0.58, "−0.3 to 0 eV": 0.45, "0 to 0.3 eV": 0.34, "0 to 1.5 eV": 0.47}, "shares_at_the_fermi_level_percent": {"Ho 5d": 49, "Ge 4p": 23, "Rh 4d": 21, "Ge 4s": 1, "the rest": 5}, "states_at_the_fermi_level_per_eV_per_atom_of_its_element": {"Ho 5d": 0.48, "Rh 4d": 0.4, "Ge 4s": 0.012, "Ge 4p": 0.22}}, "structure": {"cell": {"a": 10.405, "b": 4.264, "c": 10.217, "beta": 117.02}, "sites": [["Ho", "4i", 0.0102, 0, 0.3315], ["Ho", "4i", 0.1885, 0, 0.1169], ["Rh", "4i", 0.272, 0, 0.6586], ["Ge", "4i", 0.3563, 0, 0.4419], ["Ge", "4i", 0.4793, 0, 0.1157]], "relaxed_in": "r²SCAN", "starting_structure": "a calculated one from the Materials Project"}, "ground_state": {"method": "r²SCAN", "program": "our DFT code", "energy_above_hull_meV_per_atom": 0, "magnetic_order_without_4f_moments": "none"}, "notes_on_the_results": {"notes": ["Within 1.5 eV of the Fermi level the density of states, per eV and atom and averaged over about 0.1 eV, is highest (0.86) at −1.40 eV. Within 1.5 eV of the Fermi level it is lowest (0.22) at +1.20 eV."]}, "run_times": {"this_property": ["Our DFT code, r²SCAN single point with density of states (10 atoms, 9×9×9 k-mesh, 17×17×17 k-mesh for the density of states): 2.1 min on 16 vCPUs (AMD EPYC)."]}}